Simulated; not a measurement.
{"formula": "Na4SmTm3Te8", "space_group": "R-3m", "property": "relaxed structure and formation energy", "method": {"name": "r²SCAN+rVV10", "program": "our DFT code"}, "notes": ["A learned potential took the relaxation's first steps, and DFT finished it. No distortion of lower symmetry was looked for, except any that an order of spins or orbitals brings, so the crystal may be unstable against one.", "The values with spin–orbit coupling rest on a further run, with no atom moved. All the others leave it out. In our tests on six compounds, our DFT code and VASP differed by 0.01 eV per atom on average in the coupling's effect on the formation energy.", "The hull is built from a list of measured and predicted phases of these elements, in the same method. Most of those were relaxed by a learned potential and then loosely by DFT, which in a few left the potential's cell as it was.", "A label such as Na1 counts that element's sites, in the structure's order.", "The formation energy is relative to bcc Na, rhombohedral Sm, hcp Tm (taken without spin, though weak 5d moments would lower that metal by about 25 meV per atom in r²SCAN with 4f frozen) and trigonal Te.", "Our list of phases has no other structure of this formula, so none was compared.", "Sm and Tm are calculated as trivalent, with their 4f electrons held in the core, so those moments and levels are left out. Their PAW files are pslibrary's, regenerated with an added f projector that was set by agreement with VASP.", "Holding 4f in the core leaves false steps in formation energy from one lanthanide to the next. The energy above the hull mostly cancels these steps. A frozen 4f shell overstates the lanthanides' contraction. In our r²SCAN tests against measured cells, insulators' volumes were typically 2% too large with Pr or Nd and 1 to 2% too small with Dy to Tm, against 0.5% too large with Y, La or Lu. Sm's empty 4f level may really lie below the conduction band, and narrow the gap. Tm's empty 4f level may really lie below the conduction band, and narrow the gap.", "The gap in r²SCAN+rVV10 is typically 20 to 30% too narrow, by our tests.", "With spin–orbit coupling a gap in r²SCAN+rVV10 is usually too narrow, so it needn't be nearer the real one than the gap without.", "Its values with spin–orbit coupling are our DFT code's without it, plus the changes that VASP finds in r²SCAN, since our DFT code can't add it with our PAW files that hold 4f electrons in the core."], "caution": "Some of these results are doubtful; see the notes after them.", "structure": {"cell": {"a": 8.742, "c": 22.277}, "sites": [["Na", "3a", 0, 0, 0], ["Na", "9e", 0.5, 0, 0], ["Sm", "3b", 0, 0, 0.5], ["Tm", "9d", 0.5, 0, 0.5], ["Te", "6c", 0, 0, 0.2437], ["Te", "18h", 0.1633, 0.8367, 0.0883]], "relaxed_in": "r²SCAN+rVV10", "before_relaxation": {"source": "a calculated one from the Alexandria database", "space_group": "R-3m", "cell": {"a": 8.83, "c": 22.696}, "sites": [["Na", "3a", 0, 0, 0], ["Na", "9e", 0.5, 0, 0], ["Sm", "3b", 0, 0, 0.5], ["Tm", "9d", 0.5, 0, 0.5], ["Te", "6c", 0, 0, 0.2427], ["Te", "18h", 0.1633, 0.8367, 0.0894]]}}, "values": {"formation_energy_eV_per_atom": -1.551, "energy_above_hull_meV_per_atom": 3, "band_gap_eV": 1.45, "density_g_per_cm3": 5.98, "volume_Å3_per_atom": 30.72, "magnetic_order_without_4f_moments": "none", "formation_energy_with_spin_orbit_eV_per_atom": -1.536, "band_gap_with_spin_orbit_eV": 1.14, "dimensions_of_bonding": 3, "is_polar": false, "nearest_neighbours_Å": {"Tm–Te": 3.05, "Sm–Te": 3.11, "Na–Te": 3.16}, "neighbours": {"Na1": "6 Te at 3.16 Å [NaTe₆ octahedron, angles 85 to 95°]", "Na2": "6 Te at 3.22 Å [NaTe₆ octahedron, angles 86 to 94°]", "Sm": "6 Te at 3.11 Å [SmTe₆ octahedron]", "Tm": "6 Te at 3.05 Å [TmTe₆ octahedron]", "Te1": "3 Tm at 3.05 Å and 3 Na at 3.22 Å", "Te2": "2 Tm at 3.05 Å, 1 Sm at 3.11 Å and 3 Na (1 at 3.16 and 2 at 3.22 Å)"}, "lowest_mixture_of_other_formulas": [{"formula": "NaTmTe2", "space_group": "R-3m", "share_of_atoms": 0.75, "formation_energy_eV_per_atom": -1.544, "structure_is_by_analogy": true}, {"formula": "NaSmTe2", "space_group": "R-3m", "share_of_atoms": 0.25, "formation_energy_eV_per_atom": -1.58, "structure_is_from": "the Materials Project"}], "energy_above_that_mixture_meV_per_atom": 3}, "notes_on_the_results": {"notes": ["Through its 6 Te, Na1 shares edges with 6 Na and 6 Tm, and corners with 6 Sm. Through its 6 Te, Na2 shares edges with 6 Na, 2 Sm and 4 Tm, and corners with 6 Tm. Through its 6 Te, Sm shares edges with 6 Na and 6 Tm, and corners with 6 Na. Through its 6 Te, Tm shares edges with 6 Na, 2 Sm and 4 Tm, and corners with 6 Na.", "No moments survive from a start with parallel spins.", "Whether the band gap is direct is left open, since the calculated cell is nearly 4 copies of a smaller one, whose bands it folds together.", "In VASP's r²SCAN, the gap with spin–orbit coupling is 1.16 eV, against 1.47 eV without it. Its band edges weren't searched for again with spin–orbit coupling, so its gap with that may be too wide."], "on_the_method": {"known_error": "On compounds with a large volume per atom in our tests, it missed measured formation enthalpies by 0.06 eV per atom and volumes by 1.7% on average. Its competing phases and elements may have used any of our builds. Put on one zero, their energies agreed within 0.13 meV per atom in nine of ten, but about one magnetic run in fifty ended in another state."}}, "run_times": {"relaxation_and_ground_state": ["The learned potential PET-OMat, first guess at the structure, which DFT may not use (16 atoms): 7 s on 4 vCPUs (AMD EPYC).", "Our DFT code, r²SCAN+rVV10 single point (16 atoms, 25 k-points, spin-polarised): 9 s on 4 vCPUs (AMD EPYC).", "Our DFT code, r²SCAN+rVV10 single point (16 atoms, 108 k-points): 11 s on 16 vCPUs (Intel Xeon).", "Our DFT code, r²SCAN+rVV10 relaxation (16 atoms, 25 k-points, 5 steps): 6 s on 16 vCPUs (AMD EPYC).", "Our DFT code, r²SCAN+rVV10 single point with band energies (16 atoms, 25 k-points, bands at 35 k-points): 15 s on 16 vCPUs (Intel Xeon).", "Our DFT code, r²SCAN+rVV10 single point with band energies (16 atoms, 25 k-points, bands at 3 k-points): 8 s on 4 vCPUs (AMD EPYC)."]}}